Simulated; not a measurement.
{"formula": "Cu3Ge", "space_group": "I4/mmm", "property": "relaxed structure and formation energy", "method": {"name": "r²SCAN", "program": "dft", "known_error": "On alloys and other crystals with few anions or none in our tests, it missed measured formation enthalpies by 0.05 eV per atom and volumes by 1.5% on average. Its competing phases and elements may have used any of our builds. Put on one zero, their energies agreed within 0.13 meV per atom in nine of ten, but about one magnetic run in fifty ended in another state."}, "notes": ["A learned potential took the relaxation's first steps, and DFT finished it. No distortion of lower symmetry was looked for, except any that an order of spins or orbitals brings, so the crystal may be unstable against one.", "The hull is built from a list of measured and predicted phases of these elements, in the same method. Most of those were relaxed by a learned potential and then loosely by DFT, which in a few left the potential's cell as it was.", "In our tests the cohesive energies of 22 transition metals missed by 0.4 eV per atom on average, and a compound carries its elements' errors in proportion.", "The states at the Fermi level are averaged over about 0.1 eV.", "A label such as Cu1 counts that element's sites, in the structure's order.", "The formation energy is relative to fcc Cu and diamond Ge."], "structure": {"cell": {"a": 3.682, "c": 7.299}, "sites": [["Cu", "2a", 0, 0, 0], ["Cu", "4d", 0, 0.5, 0.25], ["Ge", "2b", 0, 0, 0.5]], "relaxed_in": "r²SCAN", "before_relaxation": {"source": "a calculated one from the Alexandria database", "space_group": "I4/mmm", "cell": {"a": 3.716, "c": 7.475}, "sites": [["Cu", "2a", 0, 0, 0], ["Cu", "4d", 0, 0.5, 0.25], ["Ge", "2b", 0, 0, 0.5]]}}, "values": {"formation_energy_eV_per_atom": 0.04, "energy_above_hull_meV_per_atom": 40, "cohesive_energy_eV_per_atom": 3.85, "band_gap_eV": 0.0, "states_at_fermi_level_per_eV_per_atom": 0.26, "unenhanced_sommerfeld_coefficient_mJ_per_K2_per_mol_of_atoms": 0.62, "density_g_per_cm3": 8.84, "volume_Å3_per_atom": 12.37, "magnetic_order": "none", "dimensions_of_bonding": 3, "is_polar": false, "nearest_neighbours_Å": {"Cu–Cu": 2.59, "Cu–Ge": 2.59}, "neighbours": {"Cu1": "8 Cu at 2.59 Å and 4 Ge at 2.60 Å [cuboctahedron]", "Cu2": "8 Cu (4 at 2.59 and 4 at 2.60 Å) and 4 Ge at 2.59 Å [cuboctahedron]", "Ge": "12 Cu (8 at 2.59 and 4 at 2.60 Å) [cuboctahedron]"}, "shortest_distances_of_other_pairs_Å": {"Ge–Ge": 3.68}, "lowest_mixture_of_other_formulas": [{"formula": "Cu", "share_of_atoms": 0.75}, {"formula": "Ge", "share_of_atoms": 0.25}], "energy_above_that_mixture_meV_per_atom": 40}, "notes_on_the_results": {"notes": ["Another structure of this formula, one from the Materials Project in space group Pmmn, lies 24 meV per atom below the crystal. That structure has a formation energy of 0.015 eV per atom and 12.4 Å³ per atom, and is listed with 8 atoms in its primitive cell. On its own mesh of k-points, that structure's gap is zero in r²SCAN. The Materials Project or the COD lists a sample in that space group.", "No lower state came from starting with parallel spins."]}, "run_times": {"relaxation_and_ground_state": ["The learned potential PET-MAD, first guess at the structure, which DFT may not use (4 atoms): 11 s on 4 vCPUs (AMD EPYC).", "r²SCAN single point, 4 runs (4 atoms): from 5 s (600 k-points, light settings) to 10 s (600 k-points, spin-polarised, light settings) on 4 vCPUs, summing to 28 s.", "r²SCAN relaxation (4 atoms, 800 k-points, 4 steps): 10 s on 4 vCPUs (AMD EPYC).", "r²SCAN relaxation (4 atoms, 4,500 k-points, 6 steps): 10 s on 16 vCPUs (AMD EPYC).", "r²SCAN single point with band energies (4 atoms, 864 k-points, bands at 336 k-points): 12 s on 4 vCPUs (AMD EPYC).", "Together these used 6.7 vCPU-minutes."]}}